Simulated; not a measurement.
{"formula": "MgV2O6", "space_group": "C2/c", "property": "large polarons", "method": {"name": "r²SCAN, by Fröhlich's model and Feynman's solution of it, from the band masses, the Born charges and the vibrations at Γ", "program": "dft", "known_error": "In our tests on six simple semiconductors and halides, the electrons' coupling lay within 20% of the value that follows from measurements in five (listed by Devreese, arXiv:cond-mat/0004497) and was half of it in CuCl (whose measured phonon we took from memory), and holes, edges of d or f bands and compounds of Pb, Bi or Po weren't tested."}, "notes": ["Masses are in electron masses, at the polar phonons' energy from each band edge, and α is the Fröhlich coupling. The model leaves out short-range forces, which can trap a carrier whatever its α.", "Here k is in the reciprocal vectors of the cell that is given.", "The remaining notes are on the crystal's structure and ground state.", "In our tests on thirteen oxides of pentavalent V, the gap in r²SCAN was from 13% narrower than the measured one to 30% wider, and more often wider."], "structure": {"cell": {"a": 10.004, "b": 8.972, "c": 5.789, "beta": 110.86}, "sites": [["Mg", "4e", 0, 0.0859, 0.25], ["V", "8f", 0.2037, 0.4102, 0.2461], ["O", "8f", 0.117, 0.0781, 0.6381], ["O", "8f", 0.1387, 0.4915, 0.9492], ["O", "8f", 0.1484, 0.2371, 0.2272]], "relaxed_in": "r²SCAN", "starting_structure": "a guess, made by putting other elements into another crystal's structure, and relaxing or resizing it with learned potentials"}, "values": {"electron_frohlich_coupling": null, "electron_polaron_binding_meV": null, "electron_polaron_mass_m_e": null, "hole_frohlich_coupling": 3.62, "hole_polaron_binding_meV": 317, "hole_polaron_mass_m_e": 9.0, "mean_longitudinal_polar_phonon_meV": 81}, "ground_state": {"method": "r²SCAN", "program": "dft", "energy_above_hull_meV_per_atom": 0, "magnetic_order": "none"}, "notes_on_the_results": {"notes": ["ε∞ is 3.67 and ε₀ is 8.28, and 1/ε∞ − 1/ε₀, as a mean over directions, is 0.151. The longitudinal polar modes that screen most lie between 42 and 128 meV. One mean stands for them only roughly.", "Electrons, at a point near k = (0.14, 0, 0.43): the conductivity mass is 6.6, and α uses ⟨√m⟩² = 7.9. Summed over the polar modes, α is 5.78, and with a mean phonon of 79 meV the length √(ħ/2mω) is 2.5 Å. The polaron is bound by 510 meV, and its mass is 53. With the band's anisotropy, the coupling adds to the polaron's mass, to first order, as α = 6.96 would in a round band. By direction and band, the masses run from about 3.2 to 20 or more, so one mass stands for them only roughly. The polaron's binding and mass are unsure, since so strongly coupled a carrier may well trap itself and hop, which a large polaron's model doesn't describe. Many carriers would lie further from the edge than the band was followed, so the conductivity mass and the polaron's mass are rough. None of these numbers for the electrons counts as a value, since in r²SCAN another valley at a point near k = (0.92, 0, −0.31), or a flat stretch of the band, lies within 0.05 eV of their edge, and the model leaves that out.", "Holes, at Γ: the conductivity mass is 3.1, and α uses ⟨√m⟩² = 3.3. Summed over the polar modes, α is 3.62, and with a mean phonon of 83 meV the length √(ħ/2mω) is 3.7 Å. The polaron is bound by 317 meV, and its mass is 9.0. With the band's anisotropy, the coupling adds to the polaron's mass, to first order, as α = 4.52 would in a round band. By direction and band, the masses run from about 1.8 to 16 or more, so one mass stands for them only roughly. So heavy a carrier, with so short a length, may really be a small polaron, which this model doesn't describe. Many carriers would lie further from the edge than the band was followed, so the conductivity mass and the polaron's mass are rough. The band is no ellipsoid, and by a rough estimate its warping could change the polaron's mass by a tenth to a fifth.", "Each band within 0.12 eV of an edge is calculated out to 0.4 Å⁻¹ from it, and interpolated smoothly between the calculated directions. The conductivity mass is from the carriers' mean squared speed in those bands, by Boltzmann's weights. Their kT is set to two fifths of the phonons' energy, so that a parabolic band's current would be carried at that energy.", "For the coupling and the range of masses, a band is taken as a parabola in each direction, which understates α and the polaron's mass where it flattens further out. Where it doesn't reach the phonons' energy, the parabola is fitted where it comes nearest to that, and is rough. In the coupling, a split-off band counts by its Boltzmann factor at 300 K, or is left out if it's over 0.04 eV away and flat in some direction. A polaron's mass is the conductivity mass times the factor that Feynman's whole solution gives for the ellipsoid that best fits its band."]}, "run_times": {"this_property": ["r²SCAN DFPT Γ-point phonons, permittivity and Born charges with their ground state (18 atoms, 36 k-points, further k-points of its own for the field's response): 25 s on 16 vCPUs (AMD EPYC).", "r²SCAN single point with band energies, 2 runs (18 atoms, 36 k-points): 10 s (bands at 196 k-points) and 11 s (bands at 105 k-points) on 16 vCPUs (AMD EPYC).", "r²SCAN single point with band energies, 3 runs (18 atoms, 36 k-points): from 10 s (bands at 10 k-points) to 11 s (bands at 17 k-points) on 4 vCPUs (AMD EPYC), summing to 32 s.", "Together these used 14 vCPU-minutes."]}}